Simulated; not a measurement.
{"formula": "AgHgPuO5", "space_group": "C2/c", "property": "band gap", "method": {"name": "HSE06, without phonons or spin–orbit coupling", "program": "dft", "known_error": "We have no test on such magnets, and in our tests on four magnetic dioxides of actinides HSE06 missed the measured gap by 0.3 eV on average."}, "notes": ["Whether the gap is direct is judged in the zone of the magnetic cell, which is twice as large as the crystal's primitive cell and folds its bands.", "Spin–orbit coupling, which is left out, splits a partly filled f shell, and may change this gap markedly.", "The remaining notes are on the crystal's structure and ground state.", "A partly filled 5f shell has several states in r²SCAN, and a calculation can end in one that is up to 0.1 eV per atom above the lowest, with another gap and another ranking of the magnetic orders.", "r²SCAN puts the filled 5f levels of plutonium too high and the empty ones too low, so the real gap may be much wider than r²SCAN's, as it was by 1.5 to 2 eV in our tests of three dioxides.", "r²SCAN can choose the wrong magnetic order, or give one to a crystal that really has none."], "caution": "The crystal's structure or ground state is in some doubt; see the notes after the results.", "values": {"band_gap_eV": 1.86, "gap_type": "indirect", "least_direct_gap_eV": 1.91, "band_gap_with_spin_orbit_eV": null}, "structure": {"cell": {"a": 7.241, "b": 10.729, "c": 7.386, "beta": 111.59}, "sites": [["Ag", "4e", 0, -0.0039, 0.25], ["Hg", "4e", 0, 0.4357, 0.25], ["Pu", "4c", 0.25, 0.25, 0], ["O", "4e", 0, 0.7099, 0.25], ["O", "8f", 0.0924, 0.1666, 0.0983], ["O", "8f", 0.1928, 0.4276, 0.113]], "relaxed_in": "r²SCAN", "starting_structure": "a calculated one from the Alexandria database"}, "ground_state": {"method": "r²SCAN", "program": "dft", "energy_above_hull_meV_per_atom": 62, "band_gap_eV": 0.81, "band_gap_with_spin_orbit_eV": 0.6, "magnetic_order": "antiferromagnetic"}, "notes_on_the_results": {"notes": ["HSE06 with spin–orbit coupling isn't set up here for magnets. The change that the coupling makes in r²SCAN would leave a gap of 1.65 eV, but what it does to this partly filled shell there needn't hold in HSE06.", "The remaining notes are on the crystal's structure and ground state.", "The ground state's moments on plutonium are the spins alone, without the orbital moments that spin–orbit coupling brings. The real moments on plutonium, and their order, may be quite different, or they may vanish.", "The ground state's band edges weren't searched for again with spin–orbit coupling, so its gap with that may be too wide."]}, "run_times": {"this_property": ["HSE06 single point with band energies, 2 runs (32 atoms, 20 k-points, bands at 8 k-points, spin-polarised): 15 to 20 min each on 32 vCPUs (Intel Xeon).", "PBEsol+U single point, 2 runs (32 atoms, 8 k-points, spin-polarised): 73 s to 2.0 min each on 4 vCPUs (Intel Xeon).", "PBEsol+U search for the lowest filling of the orbitals (32 atoms, 8 k-points, spin-polarised, light settings): 11 min on 4 vCPUs (Intel Xeon).", "Together these used 20 vCPU-hours."]}}